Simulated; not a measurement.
{"formula": "Zr6MnTe2", "space_group": "P-62m", "property": "Bader charges", "method": {"name": "r²SCAN, with Bader's analysis of the density", "program": "our DFT code", "known_error": "In our tests on over 100 crystals, our DFT code's and VASP's mean charges of an element differed by 0.01 e in the median, and by about 0.3 e at most, in perchlorates, where our DFT code's match a calculation with all the electrons."}, "notes": ["Sites are numbered by element in the order of the structure's list, and are given only where an element's atoms differ by 0.05 e or more.", "A Bader charge is not an oxidation state: in a salt it's usually smaller, and in an alloy it also counts how the atoms share the space.", "Our own script averages the atoms' charges, and gives any maximum of the density on a bond between two like atoms of a non-metal or metalloid to those atoms.", "Electrons between the atoms, as in an electride, count as an atom's unless the density has a maximum there.", "The values leave out spin–orbit coupling.", "The remaining notes are on the crystal's structure and ground state.", "r²SCAN can give a metal moments that are too large, or that the real one lacks, and can choose the wrong order."], "values": {"mean_charges_e": {"Zr": 0.87, "Mn": -1.84, "Te": -1.7}, "charges_of_unlike_sites_e": {"Zr1": 0.91, "Zr2": 0.84}, "mean_basin_volumes_Å3": {"Zr": 18.5, "Mn": 22.7, "Te": 30.4}}, "structure": {"cell": {"a": 7.752, "c": 3.738}, "sites": [["Zr", "3f", 0.4085, 0, 0], ["Zr", "3g", 0.7588, 0, 0.5], ["Mn", "1a", 0, 0, 0], ["Te", "2d", "1/3", "2/3", 0.5]], "relaxed_in": "r²SCAN", "starting_structure": "a calculated one from the Materials Project"}, "ground_state": {"method": "r²SCAN", "program": "our DFT code", "energy_above_hull_meV_per_atom": 0, "magnetic_order": "ferromagnetic"}, "run_times": {"this_property": ["Our DFT code, r²SCAN single point with Bader charges (9 atoms, 624 k-points, spin-polarised): 2.4 min on 4 vCPUs (AMD EPYC)."]}}